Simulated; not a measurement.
{"film": "amorphous In–Ga–Zn oxide (In:Ga:Zn = 4:1:1)", "defect": "one added H", "method": "Plane-wave PAW DFT in VASP 6.6.1, with the potentials In_d, Ga_d_GW, Zn, O and H, at 450 eV, in a periodic amorphous cell of about 72 metal atoms, made self-consistent at the one k-point (¼, ¼, ¼). Each run begins with a rough one in PBEsol, which in a charged cell gives a BRMIX warning, as it starts from neutral atoms. Every run is a single point at a structure that r²SCAN relaxed in our DFT code, in a cell that a learned potential had quenched. A defect's structure is a minimum from a search about one site. It needn't be the lowest there, nor its charge the stable one. The cell has one defect for about 100 O, and a uniform background cancels any charge. Its O are matched to the perfect film's by the least movement, which also names any vacant site, and a distance from the defect is from the nearest of that site and its H. The O K edge is the absorption of X-rays by one O's 1s electron, in the dipole approximation, as the mean of three polarisations. The cell is made self-consistent, without spin, with a whole 1s electron or half of one taken from that O and from the cell, in the meta-GGA r²SCAN or LAK. With that density held, the empty levels are found at four special k-points. A line's energy is its level, plus the cost in total energy of the whole hole in the same functional, plus one constant for each method, which puts crystalline ZnO's highest peak at 537.6 eV, the median of seven published spectra, which span 1.1 eV. Lines are Gaussians, 1 eV wide at half height, and there are no vibrations or excitations of a second electron. Everything is for 528 to 548 eV. The edge is where the cross-section first reaches 0.25 Mb, the mean energy is weighted by it, and a peak is a maximum that stands out by 3% of the highest. An initial-state shift is the depth of r²SCAN's 1s level with no hole, less the mean in the perfect cell. For that, the levels of the half of the atoms that lie furthest from the defect are aligned with the perfect cell's. The O is the hydroxyl's, or at a vacancy the one within 4 Å whose level the vacancy changes most, up or down. It's compared with the O at the same site of the perfect film. A film's spectrum would be the mean over all its O. The initial-state shifts aren't corrected for the charged defect's periodic images or background. In, Ga and Zn count as bonded to O within 2.65, 2.35 and 2.5 Å, and to H within 2.45, 2.2 and 2.25, and H to O within 1.3.", "film's_making": "The film is modelled by 7 cubic, periodic and stoichiometric cells of 174 atoms, with no surface and no hydrogen of their own. A learned potential cooled each from a melt, at 10 K/ps from 1,900 to 700 K, at no pressure. 1 more of this film's cells was dropped for beginning to crystallise. r²SCAN relaxed the cells to zero pressure, though a cube keeps a shear stress of about 1 GPa, and aged them: it put a vacancy (neutral, and +2) or a proton at each O, or a hydride beside each metal atom, relaxed, undid that and relaxed again, and kept any form that was over 0.04 eV lower with no O–O or metal–metal bond. A wider search can still find lower ones. A sputtered or ALD film isn't made so, and its structure may differ.", "known_errors": "At three sites in r²SCAN with a whole hole, a 3×3×3 mesh in place of the four k-points changed the cross-section by 1% on average, and moved the edge and peaks by at most 0.1 eV, though a faint peak can come or go. No larger cell was tried, and no second code has repeated a spectrum.", "lab_check": "Six measured peaks of crystalline β-Ga₂O₃, In₂O₃ and Mg(OH)₂ were compared with our nearest ones. On the scale that we had fixed beforehand, from the highest peaks of ZnO and MgO, r²SCAN's with a whole hole were 1.0 eV off on average, or 30% of the peaks' spacing, which misses our bar of 15%. That matched different peaks of MgO, so after seeing the spectra we set the scale here on ZnO alone. On it the miss is 0.5 eV (15%) with a whole hole in either functional, which is no fresh test. Half a hole does as well on the oxides, but gives no separate first peak in the hydroxide. The heights weren't checked, and we found no measured spectrum of a film like these or of a defect.", "series": "O K edges: added H atoms in amorphous In–Ga–Zn oxide (In:Ga:Zn = 4:1:1)", "cell": {"name": "cell 3, site 165", "atoms_with_no_defect": "In48 Ga12 Zn12 O102", "side_Å": 13.18, "film's_density_g/cm³": 6.37}, "charge": "+1", "hydrogen_is": "a hydroxyl", "atoms_within_4_Å_of_the_defect_or_described_below,_by_their_numbers_in_this_cell,_xyz_in_Å": "H 174: 0.00 0.00 0.00; O 107: 0.79 0.35 0.54; O 148: -1.44 -0.27 -0.57; Zn 67: -0.66 1.51 1.42; Zn 65: -0.40 -1.31 -1.87; O 131: 1.40 -0.32 -2.15; In 38: 1.82 -1.23 1.59; In 44: 2.47 0.98 -0.67; In 32: -2.15 -1.44 0.98; O 88: -0.02 -2.33 1.48; Zn 62: -1.76 1.26 -1.80; O 161: -1.48 -0.08 2.46; O 75: -1.34 2.56 -0.11; O 165: 2.37 -2.32 -0.24; O 114: 1.78 2.96 -0.01; O 156: -0.88 -3.12 -1.35; O 123: -1.05 -0.27 -3.41; O 140: 3.42 0.31 1.19; O 125: -0.32 2.32 -2.80; Ga 53: 2.72 -1.63 -1.95; O 87: 0.24 2.49 2.84; O 126: 1.25 -0.59 3.56; In 35: 0.20 3.70 -1.29", "about_this_form": ["The film doesn't go back once this defect is undone, so its changes include a lasting rearrangement."], "O": "atom 107", "is": "a hydroxyl's O", "neighbours_(and_how_many_O_each_metal_has)": "Zn at 2.05 Å (4 O), In at 2.16 Å (6 O), In at 2.16 Å (6 O); H at 1.015 Å", "from_the_defect_Å": 1.01, "in_the_perfect_film": "Zn at 1.97 Å (4 O), Zn at 2.06 Å (4 O), In at 2.13 Å (6 O), In at 2.14 Å (6 O)", "moved_from_there_Å": 0.39, "initial-state_shift_in_r²SCAN_eV": 0.63, "of_which_the_change_from_the_perfect_film_eV": 0.66, "absorption_in_the_perfect_film": {"cross-section_in_Mb_at_every_0.5_eV_from_528_eV": {"r²SCAN, whole hole": "0.00 0.00 0.00 0.00 0.01 0.02 0.07 0.16 0.31 0.51 0.71 0.85 0.86 0.83 0.78 0.68 0.65 0.78 0.88 0.79 0.71 0.69 0.71 0.71 0.64 0.60 0.58 0.56 0.53 0.48 0.42 0.40 0.38 0.34 0.32 0.33 0.35 0.34 0.30 0.28 0.27", "r²SCAN, half a hole": "0.00 0.00 0.00 0.01 0.02 0.06 0.12 0.23 0.37 0.53 0.71 0.80 0.83 0.86 0.78 0.68 0.75 0.93 0.99 0.91 0.84 0.85 0.88 0.85 0.80 0.78 0.79 0.74 0.66 0.58 0.56 0.54 0.47 0.41 0.40 0.43 0.43 0.38 0.34 0.32 0.34", "LAK, whole hole": "0.00 0.00 0.00 0.00 0.01 0.03 0.08 0.17 0.31 0.50 0.70 0.85 0.86 0.82 0.77 0.67 0.63 0.76 0.85 0.76 0.68 0.66 0.68 0.68 0.61 0.57 0.56 0.54 0.50 0.46 0.41 0.40 0.38 0.33 0.32 0.34 0.35 0.34 0.29 0.27 0.26"}, "peaks_in_eV_(and_Mb)": {"r²SCAN, whole hole": "533.8 (0.87), 536.9 (0.88), 539.2 (0.72), 546.2 (0.35)", "r²SCAN, half a hole": "534.4 (0.86), 536.9 (1.00), 539.0 (0.88), 545.7 (0.44)", "LAK, whole hole": "533.7 (0.87), 536.9 (0.85), 539.2 (0.69), 546.1 (0.35)"}, "edge_eV": {"r²SCAN, whole hole": 531.81, "r²SCAN, half a hole": 531.6, "LAK, whole hole": 531.8}, "mean_energy_eV": {"r²SCAN, whole hole": 538.59, "r²SCAN, half a hole": 538.84, "LAK, whole hole": 538.57}}, "absorption_with_the_defect": {"cross-section_in_Mb_at_every_0.5_eV_from_528_eV": {"r²SCAN, whole hole": "0.00 0.00 0.00 0.00 0.00 0.00 0.00 0.01 0.04 0.09 0.18 0.32 0.49 0.58 0.58 0.55 0.57 0.62 0.75 0.99 1.10 0.97 0.90 1.09 1.44 1.51 1.17 0.84 0.66 0.55 0.44 0.39 0.41 0.42 0.38 0.34 0.32 0.31 0.32 0.31 0.27", "r²SCAN, half a hole": "0.00 0.00 0.00 0.00 0.00 0.00 0.01 0.03 0.07 0.13 0.23 0.37 0.49 0.54 0.51 0.48 0.46 0.45 0.57 0.78 0.93 0.92 0.89 0.95 1.09 1.33 1.47 1.46 1.35 1.09 0.77 0.65 0.64 0.59 0.50 0.45 0.42 0.42 0.40 0.35 0.33", "LAK, whole hole": "0.00 0.00 0.00 0.00 0.00 0.00 0.00 0.01 0.03 0.08 0.16 0.28 0.44 0.56 0.59 0.57 0.57 0.63 0.75 0.94 1.06 0.99 0.90 1.04 1.38 1.47 1.17 0.84 0.65 0.54 0.46 0.39 0.40 0.42 0.39 0.34 0.31 0.31 0.31 0.31 0.28"}, "peaks_in_eV_(and_Mb)": {"r²SCAN, whole hole": "537.9 (1.10), 540.3 (1.54)", "r²SCAN, half a hole": "534.5 (0.54), 538.2 (0.94), 541.1 (1.48)", "LAK, whole hole": "538.0 (1.06), 540.3 (1.49)"}, "edge_eV": {"r²SCAN, whole hole": 533.28, "r²SCAN, half a hole": 533.09, "LAK, whole hole": 533.41}, "mean_energy_eV": {"r²SCAN, whole hole": 539.76, "r²SCAN, half a hole": 540.39, "LAK, whole hole": 539.81}}, "change_from_the_perfect_film_eV": {"edge": {"r²SCAN, whole hole": 1.47, "r²SCAN, half a hole": 1.5, "LAK, whole hole": 1.6}, "mean energy": {"r²SCAN, whole hole": 1.17, "r²SCAN, half a hole": 1.55, "LAK, whole hole": 1.25}}, "run_times": ["r²SCAN ground state, with core levels and field gradients, in VASP, 2 runs (174 to 175 atoms): 561 to 616 s each on 16 vCPUs (AMD EPYC, Intel Xeon).", "r²SCAN single point with a core hole, and its absorption at that density, in VASP, 2 runs (174 to 175 atoms): 2,243 to 2,569 s each on 16 vCPUs (AMD EPYC, Intel Xeon).", "r²SCAN single point with half a core hole, and its absorption at that density, in VASP, 2 runs (174 to 175 atoms): 1,526 to 3,340 s each on 16 vCPUs (AMD EPYC).", "LAK single point with a core hole, and its absorption at that density, in VASP, 2 runs (174 to 175 atoms): 1,977 to 2,476 s each on 16 vCPUs (AMD EPYC, Intel Xeon).", "LAK ground state, with core levels and field gradients, in VASP, 2 runs (174 to 175 atoms): 528 to 641 s each on 16 vCPUs (AMD EPYC, Intel Xeon)."]}